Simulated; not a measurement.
{"formula": "ScAlO3", "space_group": "Pnma", "property": "point defect", "of": {"defect": "Zr on Sc's site"}, "method": {"name": "r²SCAN supercell at one k-point, searched from several starting structures in PBEsol, relaxed in VASP, given its energies by single points in our DFT code, corrected for its size, and set against HSE06's band edges", "program": "VASP 6.6.1 for the supercells' structures, with our DFT code for their energies, our DFT code for the band edges and the permittivity, and pydefect 0.10.1 for the correction", "known_error": "Twenty donors' levels were 0.15 eV from measured ones on average, but the seven deeper than 0.1 eV were 0.4 off and the worst 1.4; formation energies were 0.5 eV off for Schottky and Frenkel pairs, nearly all in halides, and a like calculation of neutral oxygen vacancies was 0.8 eV off. All those tests but the oxygen vacancies' had VASP's energies for the supercells, and not our DFT code's. The cells weren't relaxed again in our DFT code, which would usually change the energies only slightly. A capture's relaxation and emission peak are more sensitive to that."}, "notes": ["Charges from +1 to −1 were calculated, in a supercell of 80 atoms whose images lie 9.9 Å apart. There, at one mean-value k-point, away from Γ, VASP relaxed eight defect structures with PBEsol, and then, with r²SCAN, the best at each charge that the defect held. A relaxation stops, often at its first step in the second functional, once it is predicted to gain under 4 meV more in the first or 8 meV in the second, and that gain is counted. One that runs out of steps may have up to 50 meV left. The size correction (after Kumagai and Oba) uses a static permittivity of 16 to 20 by axis.", "The remaining notes are on the crystal's structure and ground state.", "The gap in r²SCAN is typically 20 to 30% too narrow, by our tests."], "caution": "Some of these results are doubtful; see the notes after them.", "structure": {"cell": {"a": 5.223, "b": 7.211, "c": 4.929}, "sites": [["Sc", "4c", 0.0695, 0.25, 0.4784], ["Al", "4a", 0, 0, 0], ["O", "4c", 0.4555, 0.25, 0.6208], ["O", "8d", 0.1947, 0.5617, 0.6915]], "relaxed_in": "r²SCAN", "starting_structure": "a measured one from the Crystallography Open Database"}, "values": {"host_band_gap_eV": 6.57, "stable_charges": [1, 0], "further_charges_may_be_stable": true, "transition_levels": [{"charges": "+1/0", "above_valence_band_eV": 5.61, "below_conduction_band_eV": 0.96}], "formation_energy_with_fermi_level_at_valence_band_top_eV": {"+1": -4.12, "0": 1.49, "-1": 8.97}, "formation_energy_with_fermi_level_in_mid_gap_eV": -0.83, "growth_for_these_energies": {"favours_the_defect": "most", "chemical_potentials_from_elements_at_0_K_eV": {"Zr": -0.85, "Sc": -1.86}, "in_equilibrium_with": ["the phases into which the crystal would decompose, in its place", "solid Al₂O₃ from the Materials Project", "solid ZrAl₂ from the Materials Project", "solid ZrO₂ from the Materials Project"]}, "unpaired_electrons": {"+1": 0, "0": 1}, "capture_of_a_carrier": {"charge_before": 0, "captures": "hole", "zero_phonon_line_eV": 5.61, "relaxation_energy_eV": 0.8, "mean_phonon_energy_meV": 78, "huang_rhys_factor": 10.3, "classical_barrier_to_nonradiative_capture_eV": 7.21, "emission_peak_if_radiative_eV": 4.81, "emission_width_at_300_K_eV": 0.62}}, "ground_state": {"method": "r²SCAN", "program": "our DFT code", "energy_above_hull_meV_per_atom": 15, "magnetic_order": "none"}, "notes_on_the_results": {"notes": ["Aligned by the mean electrostatic potential, HSE06's valence-band top lies 0.77 eV below r²SCAN's, and its conduction-band bottom 0.59 eV above r²SCAN's, whose gap is 5.22 eV with the supercell's settings. Unless it is said below, a deep level stays put while those edges move, so its depth changes by that edge's shift.", "The formation energies and levels are from single points in our DFT code with r²SCAN, at the same k-point, on the structures that VASP relaxed: the perfect cell's and the defect's at charges of +1, 0 and −1. The elements' energies are our DFT code's too, as the chemical potentials are. The structures, the spins, the orbitals that decide which states count and the relaxation that follows a capture are VASP's. So are r²SCAN's own gap and band edges above, and the energy by which the perfect crystal traps a carrier, which therefore compares only roughly with the energies here.", "At a charge of +1, it has 8 O at 2.07 to 2.49 Å, where Sc had 8 O at 2.06 to 2.57 Å. At a charge of 0, with one unpaired electron and 67% of the atoms' spin on one Zr, it has 8 O at 2.15 to 2.46 Å, where Sc had 8 O at 2.06 to 2.57 Å.", "These energies put the crystal 15 meV per atom above its competing phases of other formulas, which is within the functional's error, so it is taken as level with them, which narrows the chemical potentials' range or fixes them.", "At a charge of 0 the defect can capture a hole from the valence-band top, which frees 5.61 eV. The atoms then move, by 1.1 amu^½ Å in mass-weighted distance, and give 0.80 eV to phonons, so the emission peaks at 4.81 eV. Of that relaxation, 0.39 eV is the correction for the cell's size, mostly for the ions' polarisation beyond it. The motion and its forces are only those within the cell. By the forces that set off that motion, the phonons' mean energy is 78 meV, and so the Huang–Rhys factor is 10. That makes the band 0.59 eV wide at half its height in the cold, and 0.62 eV at 300 K. The two states' parabolas cross 7.2 eV up, which is the classical barrier to capture without light. Any error in HSE06's gap passes into these energies. Stiff modes rule the phonons' mean energy, so the Huang–Rhys factor is a lower bound. The hole is taken from its band's edge, though by this method it first traps itself in this crystal, by 0.43 eV, which would lower the zero-phonon line by as much. In our tests in GaN, this method's emission peaks were 0.15 to 0.9 eV too low.", "Where Zr has a partly filled d or f shell, its levels are less sure, since r²SCAN misplaces such a shell. At a charge of −1 the extra electrons spread widely from each of the search's usual starting structures that settled in PBEsol, whose conduction band lies too low. So four distorted starting structures were relaxed again at a k-point where that band lies 0.13 eV higher. None gave a settled structure with those electrons localised in the gap. A DX centre isn't ruled out.", "O₂ is taken as no richer than at 1000 K and 1 bar, and all else is at 0 K. With the Fermi level less than 4.12 eV above the valence-band top its energy is below zero, so it would form until it had pushed the Fermi level back.", "At a charge of −1, where it isn't stable, the last carriers may be the band's own, which only so small a cell holds near the defect. Only the nearest neighbours are listed, so longer bonds may be left out. HSE06 often makes so wide a gap too narrow, by a few tenths of an eV or, in the widest, by over 2 eV, so levels may lie further from one edge or both than is given, and one just inside the true gap may be missed. The edges' error also passes into the formation energies of charged states, and of those with a shallow or localised carrier."]}, "run_times": {"this_property": ["Our DFT code, r²SCAN single point, 5 runs: from 7 s (20 atoms, 72 k-points) to 44 s (80 atoms, 1 k-point, spin-polarised) on 4 vCPUs, summing to 2.1 min.", "Our DFT code, HSE06 single point with band energies (20 atoms, 36 k-points, bands at 4 k-points): 47 s on 16 vCPUs (AMD EPYC).", "Our DFT code, r²SCAN single point with band energies (20 atoms, 96 k-points, bands at 4 k-points): 13 s on 4 vCPUs (AMD EPYC).", "Our DFT code, r²SCAN DFPT Γ-point phonons, permittivity and Born charges with their ground state (20 atoms, 72 k-points, further k-points of its own for the field's response): 28 s on 16 vCPUs (AMD EPYC).", "pydefect, finite-size charge corrections, 10 runs: 2 s each on 4 vCPUs, summing to 20 s.", "Its runs, timed or not, include those on the perfect crystal, and any on an element, but not those behind its hull of competing phases."]}}